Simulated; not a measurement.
{"formula": "BaFeAsO", "space_group": "P4/nmm", "property": "band gap", "method": {"name": "HSE06, without phonons or spin–orbit coupling", "program": "dft", "known_error": "In our tests HSE06 left no gap in two magnets that are measured to have one of about 1 eV or more."}, "notes": ["The calculation keeps the crystal's symmetry, so it could miss a gap that needs orbitals or charges to order, or atoms to pair.", "The remaining notes are on the crystal's structure and ground state.", "In square sheets of Fe in tetrahedra, r²SCAN gives moments that are too large, and often a gap. Real crystals with such sheets are mostly metals, with smaller moments or, as in FeSe and LiFeAs, no magnetic order.", "r²SCAN can give a metal moments that are too large, or that the real one lacks, and can choose the wrong order."], "caution": "Some of these results are doubtful; see the notes after them.", "structure": {"origin_choice": 2, "cell": {"a": 4.178, "c": 10.328}, "sites": [["Ba", "2c", 0.25, 0.25, 0.3687], ["Fe", "2a", 0.75, 0.25, 0], ["As", "2c", 0.25, 0.25, 0.8785], ["O", "2b", 0.75, 0.25, 0.5]], "relaxed_in": "r²SCAN", "starting_structure": "a calculated one from the Open Quantum Materials Database"}, "values": {"band_gap_eV": 0.0}, "ground_state": {"method": "r²SCAN", "program": "dft", "energy_above_hull_meV_per_atom": 289, "band_gap_eV": 0.0, "magnetic_order": "ferrimagnetic"}, "notes_on_the_results": {"notes": ["Neither spin has a gap at the Fermi level in HSE06.", "HSE06's state is the lower of two that were found with the d or f orbitals filled differently, by 26 meV per atom."]}, "run_times": {"this_property": ["HSE06 single point with band energies, 2 runs (8 atoms, 147 k-points, bands at 9 k-points, spin-polarised): 11 to 20 min each on 16 vCPUs (AMD EPYC).", "PBEsol+U single point, 5 runs (8 atoms, 16 k-points, spin-polarised): 17 to 87 s each on 4 vCPUs (AMD EPYC), summing to 4.1 min.", "PBEsol+U search for the lowest filling of the orbitals (8 atoms, 16 k-points, spin-polarised, light settings): 2.1 min on 4 vCPUs (AMD EPYC).", "PBEsol+U single point (8 atoms, 16 k-points, spin-polarised): 12 s on 4 vCPUs (AMD EPYC).", "Together these used 8.7 vCPU-hours."]}}